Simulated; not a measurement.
{"formula": "Sr3Si4P6", "space_group": "P2_1/m", "property": "surface energy and band edges", "of": {"face": "(1 0 -1)", "termination": "SrSi, with 2 P at 0.60 Å beneath it as cut"}, "method": {"name": "r²SCAN on a slab, with HSE06 for the band edges that are marked so", "program": "dft", "known_error": "In our tests on ten faces, ionisation energies were on average 0.4 eV off in HSE06 and 0.8 in r²SCAN, and up to 1.1 and 1.7 too low (MgO), and seven faces' affinities 0.3 and 0.4 eV off on average, and up to 0.9 and 1.2; the surface energy is untested."}, "notes": ["The band edges are the crystal's own, and leave out the face's states in the gap.", "The cut parts a slightly buckled plane of atoms, and a face that ends in the whole plane can have very different values.", "The cut breaks 15.8 Sr–P (3.14 to 3.34 Å) and 2.3 Si–P (2.26 Å) bonds per nm², for the two new faces together.", "The slab is bare and stoichiometric. A learned potential (PET-OMat) chose its cut and starting positions, from which r²SCAN relaxed it, with its middle held. A reconstruction may have been missed."], "values": {"surface_energy_J_per_m2": 0.69, "ionisation_energy_eV": 3.02, "electron_affinity_eV": 2.22, "ionisation_energy_hse06_eV": 3.25, "electron_affinity_hse06_eV": 2.05, "gap_at_face_eV": 0.68, "filled_surface_states_above_valence_top_eV": 0.12, "tensile_surface_stress_averaged_over_directions_N_per_m": 0.3, "outer_atoms_move_out_from_slab_middle_A": {"Si": -0.66, "Sr": -0.59}}, "structure": {"cell": {"a": 7.423, "b": 7.205, "c": 11.153, "beta": 99.62}, "sites": [["Sr", "2e", 0.0025, 0.25, 0.0119], ["Sr", "2e", 0.4143, 0.25, 0.6546], ["Sr", "2e", 0.9087, 0.25, 0.6413], ["Si", "2e", 0.3217, 0.25, 0.3054], ["Si", "2e", 0.8312, 0.25, 0.3061], ["Si", "4f", 0.4765, 0.5773, 0.9067], ["P", "2e", 0.1083, 0.25, 0.428], ["P", "2e", 0.6049, 0.25, 0.4237], ["P", "4f", 0.1957, 0.0011, 0.8151], ["P", "4f", 0.2879, 0.5009, 0.1842]], "relaxed_in": "r²SCAN", "starting_structure": "a guess, made by putting other elements into another crystal's structure, and relaxing or resizing it with learned potentials", "slab": {"atoms": 78, "thickness_A": 19.9, "surface_cell": {"a": 7.2, "b": 12.32, "gamma": 90.0}}}, "ground_state": {"method": "r²SCAN", "program": "dft", "energy_above_hull_meV_per_atom": 3, "magnetic_order": "none"}, "notes_on_the_results": {"notes": ["The remaining notes are on the crystal's structure and ground state.", "At its size, the gap in r²SCAN is typically 20 to 40% too narrow, by our tests, and can be under half the real one."]}, "run_times": {"this_property": ["The learned potential PET-OMat, first guess at the structure, which DFT may not use (26 atoms): 11 s on 4 vCPUs (AMD EPYC).", "The learned potential PET-OMat, screening and relaxations of candidate slabs, 4 runs: from 72 s (at most 128 atoms, 1 face) to 9.6 min (at most 128 atoms, 13 faces) on 16 vCPUs (AMD EPYC), summing to 15 min.", "r²SCAN relaxation in a fixed cell, 7 runs (cell with vacuum): from 13 s (26 atoms, 12 k-points, 4 steps) to 90 s (78 atoms, 15 k-points, 7 steps) on 16 vCPUs (AMD EPYC), summing to 5.5 min.", "r²SCAN single point, 11 runs: from 11 s (26 atoms, 16 k-points, cell with vacuum) to 2.2 min (78 atoms, 40 k-points, cell with vacuum) on 16 vCPUs (AMD EPYC), summing to 7.0 min.", "r²SCAN single point (26 atoms, 9 k-points, cell with vacuum): 15 s on 4 vCPUs (AMD EPYC).", "HSE06 single point with band energies (26 atoms, 24 k-points, bands at 5 k-points): 22 s on 32 vCPUs (AMD EPYC).", "r²SCAN single point with band energies (26 atoms, 24 k-points, bands at 1 k-point): 15 s on 4 vCPUs (AMD EPYC).", "r²SCAN single point with band energies, 3 runs: from 10 s (26 atoms, 32 k-points, bands at 1 k-point) to 74 s (78 atoms, 12 k-points, bands at 14 k-points, cell with vacuum) on 16 vCPUs (AMD EPYC), summing to 2.2 min.", "HSE06 single point, 3 runs (cell with vacuum): from 30 s (26 atoms, 9 k-points) to 2.3 min (52 atoms, 6 k-points) on 16 vCPUs (AMD EPYC), summing to 5.0 min.", "Together these used 9.6 vCPU-hours.", "These runs were for 3 cuts of its faces together."]}}